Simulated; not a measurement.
{"formula": "ZnScGaO4", "space_group": "R3m", "property": "band gap", "method": {"name": "HSE06, without phonons or spin–orbit coupling, but for the values that name the coupling", "program": "dft"}, "values": {"band_gap_eV": 4.21, "gap_type": "direct", "valence_top_at": "Γ", "conduction_bottom_at": "Γ", "least_direct_gap_eV": 4.21, "band_gap_with_spin_orbit_eV": 4.19}, "structure": {"cell": {"a": 3.271, "c": 25.517}, "sites": [["Zn", "3a", 0, 0, 0], ["Sc", "3a", 0, 0, 0.2169], ["Ga", "3a", 0, 0, 0.4347], ["O", "3a", 0, 0, 0.102], ["O", "3a", 0, 0, 0.3575], ["O", "3a", 0, 0, 0.5113], ["O", "3a", 0, 0, 0.9234]], "relaxed_in": "r²SCAN", "starting_structure": "a calculated one, made by putting other elements into a structure from the Materials Project or the Crystallography Open Database and relaxing it with the learned potential PET-OMat"}, "ground_state": {"method": "r²SCAN", "program": "dft", "energy_above_hull_meV_per_atom": 36, "band_gap_eV": 2.94, "magnetic_order": "none"}, "notes_on_the_results": {"notes": ["The gap with spin–orbit coupling is HSE06's, less the 0.02 eV that the coupling takes from the gap in r²SCAN on this structure."], "on_the_method": {"known_error": "In our tests on crystals other than halides to which it gave 4 to 6 eV, HSE06 missed 14 measured band gaps by 0.4 eV on average, nearly always too narrow, and 28 edges of absorption by as much, either way."}}, "run_times": {"this_property": ["HSE06 single point with band energies (7 atoms, 121 k-points, bands at 2 k-points): 12 s on 16 vCPUs (AMD EPYC).", "r²SCAN+SOC single point with band energies (7 atoms, 121 k-points, with a search for the band edges over many further k-points): 11 s on 16 vCPUs (AMD EPYC).", "Together these used 6.1 vCPU-minutes.", "Of these, the runs added for a study of the band edges with spin–orbit coupling (methods run: r²SCAN+SOC) used 2.9 vCPU-minutes.", "A calculation may also rest on runs that weren't added for it."]}}